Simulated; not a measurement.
{"formula": "Ti2Pt3Zn2", "space_group": "R-3m", "property": "orbital make-up of the electronic states", "method": {"name": "r²SCAN, with Löwdin's projections of the states", "program": "our DFT code", "known_error": "In our tests on 61 crystals, our DFT code and VASP agreed within 0.05 eV on a centre and 1 point on a share nine times in ten, but another choice of orbitals often changes a share by 10 to 60% of itself, and typically moves a centre by 0.1 eV, or by 0.3 for an early metal's d and 0.7 for a metal's p."}, "notes": ["Our DFT code projects the states on free atoms' orbitals, made orthogonal by Löwdin's method, and our own script averages over energy, so counts and shares are approximate.", "A shell's centre is the mean energy of the middle 80% of its filled states, over all its element's atoms, and its marks are the means around their 10% and 90% points. Its count includes its share of the bonds, so a formally empty shell has one too.", "In our tests against measurement (in arXiv:1505.05245 and arXiv:2007.11150), r²SCAN put the d states of Zn and Cd 1.6 to 3.2 eV too high.", "Energies are from the Fermi level, and states are counted down to −12 eV, or −17 for Ti 3d and Zn 3d. A shell may have gaps between its marks, so its centre is a mean and needn't be a level. Weight in a distant band can pull a mark far out, and the centre too.", "Densities of states are of both spins, and are converged to about 5%, except beside narrow peaks and in dips. Those at the Fermi level are averaged over about 0.1 eV, so beside a steep edge they take in its tail.", "The rest of the states lies in shells that aren't named, such as most elements' outer s, or in no orbital, as between the atoms. Most metals' empty p shells aren't projected on, so their neighbours' counts and shares take in part of that weight.", "These states are calculated without spin–orbit coupling, which would split Pt 5d."], "values": {"filled_shells": {"Ti 3d": {"electrons_per_atom": 2.9, "centre_eV": -2.87, "lower_mark_eV": -5.9, "upper_mark_eV": -0.4}, "Pt 5d": {"electrons_per_atom": 9.0, "centre_eV": -4.28, "lower_mark_eV": -6.1, "upper_mark_eV": -2.4}, "Zn 3d": {"electrons_per_atom": 10.0, "centre_eV": -7.59, "lower_mark_eV": -7.9, "upper_mark_eV": -6.8}}, "states_at_the_fermi_level_per_eV_per_atom": 0.49, "mean_states_per_eV_per_atom_in_ranges_from_the_fermi_level": {"−1.5 to 0 eV": 0.42, "−0.3 to 0 eV": 0.36, "0 to 0.3 eV": 0.66, "0 to 1.5 eV": 1.18}, "shares_at_the_fermi_level_percent": {"Ti 3d": 62, "Pt 5d": 19, "the rest": 19}, "states_at_the_fermi_level_per_eV_per_atom_of_its_element": {"Ti 3d": 1.07, "Pt 5d": 0.22, "Zn 3d": 0.004}}, "structure": {"cell": {"a": 4.419, "c": 19.995}, "sites": [["Ti", "6c", 0, 0, 0.3888], ["Pt", "3a", 0, 0, 0], ["Pt", "6c", 0, 0, 0.2579], ["Zn", "6c", 0, 0, 0.1308]], "relaxed_in": "r²SCAN", "starting_structure": "a calculated one from the Alexandria database"}, "ground_state": {"method": "r²SCAN", "program": "our DFT code", "energy_above_hull_meV_per_atom": 88, "magnetic_order": "none"}, "notes_on_the_results": {"notes": ["Within 1.5 eV of the Fermi level the density of states, per eV and atom and averaged over about 0.1 eV, is highest (2.20) at +0.90 eV. It stays above half of that from +0.73 to +1.48 eV. Within 1.5 eV of the Fermi level it is lowest (0.31) at −0.20 eV."]}, "run_times": {"this_property": ["Our DFT code, r²SCAN single point with density of states (7 atoms, 10×10×10 k-mesh, 18×18×18 k-mesh for the density of states): 21 s on 16 vCPUs (AMD EPYC)."]}}